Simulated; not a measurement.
{"formula": "CsZn2(BO3)Cl2", "space_group": "R32", "property": "orbital make-up of the electronic states", "method": {"name": "r²SCAN, with Löwdin's projections of the states", "program": "our DFT code", "known_error": "In our tests on 61 crystals, our DFT code and VASP agreed within 0.05 eV on a centre and 1 point on a share nine times in ten, but another choice of orbitals often changes a share by 10 to 60% of itself, and typically moves a centre by 0.1 eV, or by 0.3 for an early metal's d and 0.7 for a metal's p."}, "notes": ["Our DFT code projects the states on free atoms' orbitals, made orthogonal by Löwdin's method, and our own script averages over energy, so counts and shares are approximate.", "A shell's centre is the mean energy of the middle 80% of its filled states, over all its element's atoms, and its marks are the means around their 10% and 90% points. Its count includes its share of the bonds, so a formally empty shell has one too.", "What a shell has below the lowest energy that is counted, as in the 2s bands of N, O and F, is left out, so its count can be short.", "In our tests against measurement (in arXiv:1505.05245 and arXiv:2007.11150), r²SCAN put the d states of Zn and Cd 1.6 to 3.2 eV too high.", "Energies are from the valence-band top, and states are counted down to −12 eV, or −17 for Cs 5p and Zn 3d. A shell may have gaps between its marks, so its centre is a mean and needn't be a level. Weight in a distant band can pull a mark far out, and the centre too.", "The shares of the highest filled and the lowest empty state are means over any states that are degenerate with them. Those within 0.3 eV can differ, since a flatter band nearby can outweigh that state.", "The empty d shell of Cs isn't projected on, so the other atoms' shares take in part of that weight.", "These states are calculated without spin–orbit coupling, which would split Cs 5p.", "The remaining notes are on the crystal's structure and ground state.", "The gap in r²SCAN is typically 20 to 30% too narrow, by our tests."], "caution": "Some of these results are doubtful; see the notes after them.", "structure": {"cell": {"a": 4.992, "c": 28.923}, "sites": [["Cs", "3a", 0, 0, 0], ["Zn", "6c", 0, 0, 0.1905], ["B", "3b", 0, 0, 0.5], ["O", "9e", 0.2755, 0, 0.5], ["Cl", "6c", 0, 0, 0.2687]], "relaxed_in": "r²SCAN", "starting_structure": "a calculated one from the Open Quantum Materials Database"}, "values": {"filled_shells": {"Cs 5p": {"electrons_per_atom": 6.0, "centre_eV": -6.36, "lower_mark_eV": -6.5, "upper_mark_eV": -6.1}, "Zn 3d": {"electrons_per_atom": 10.0, "centre_eV": -4.12, "lower_mark_eV": -5.3, "upper_mark_eV": -1.9}, "B 2p": {"electrons_per_atom": 1.0, "centre_eV": -4.36, "lower_mark_eV": -6.2, "upper_mark_eV": -2.0}, "O 2p": {"electrons_per_atom": 5.2, "centre_eV": -3.0, "lower_mark_eV": -6.4, "upper_mark_eV": -0.5}, "Cl 3p": {"electrons_per_atom": 5.8, "centre_eV": -1.27, "lower_mark_eV": -3.3, "upper_mark_eV": -0.6}}, "shares_within_0.3_eV_of_the_valence_band_top_percent": {"O 2p": 74, "Zn 3d": 16, "Cl 3p": 8, "the rest": 2}, "shares_within_0.3_eV_of_the_conduction_band_bottom_percent": {"Cl 3p": 3, "O 2p": 2, "the rest": 95}, "shares_of_the_highest_filled_state_percent": {"O 2p": 77, "Zn 3d": 16, "Cl 3p": 5, "the rest": 2}, "shares_of_the_lowest_empty_state_percent": {"Cl 3p": 2, "O 2p": 1, "the rest": 97}}, "ground_state": {"method": "r²SCAN", "program": "our DFT code", "energy_above_hull_meV_per_atom": 11, "magnetic_order": "none"}, "notes_on_the_results": {"notes": ["The highest energy at which Cs 5p holds most of the states is −6.22 eV, with no empty range between that and the next filled states.", "The rest of the states lies in shells that aren't named, such as most elements' outer s, or in no orbital, as between the atoms. At the conduction-band bottom it is so large that the named shells are a poor description. Most metals' empty p shells aren't projected on, so their neighbours' counts and shares take in part of that weight."]}, "run_times": {"this_property": ["Our DFT code, r²SCAN single point with density of states (9 atoms, 6×6×6 k-mesh, 13×13×13 k-mesh for the density of states): 21 s on 16 vCPUs (AMD EPYC)."]}}